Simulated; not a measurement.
{"formula": "Ag5SnSe5", "space_group": "C2/m", "property": "Mössbauer parameters", "of": {"nucleus": "119Sn"}, "method": {"name": "r²SCAN", "program": "dft", "known_error": "In our tests its isomer shifts missed 27 measured ones by 0.12 mm/s on average, and its splittings were typically a quarter off, and too large for tin(II)."}, "notes": ["The parameters are for atoms at rest. Velocities are for the γ ray of 23.87 keV. The splitting has the sign of eQVzz, for the excited level's tabulated quadrupole moment Q of −132 mb (Stone, IAEA, INDC(NDS)-0833, 2021).", "The isomer shift is against CaSnO₃ or SnO₂, from the density at the nucleus by a straight line that is fitted to the measured shifts of 27 sites. How well it ranks similar crystals hasn't been tested.", "Spin–orbit coupling is left out, which can move the gradients at and beside Sn. In our tests it moved some heavy elements' by next to nothing, and Bi's in Bi₂Se₃ by over half.", "Where the asymmetry is near 1, the signs and Vzz's axis say little."], "structure": {"cell": {"a": 12.401, "b": 5.455, "c": 7.723, "beta": 107.48}, "sites": [["Ag", "2a", 0, 0, 0], ["Ag", "4i", 0.3348, 0, 0.6743], ["Ag", "4i", 0.3462, 0, 0.1565], ["Sn", "2c", 0, 0, 0.5], ["Se", "2d", 0, 0.5, 0.5], ["Se", "4i", 0.1544, 0, 0.3126], ["Se", "4i", 0.1675, 0, 0.8359]], "relaxed_in": "r²SCAN", "starting_structure": "a calculated one from the Alexandria database"}, "values": {"sites": {"Sn": {"isomer_shift_mm_per_s": 2.26, "quadrupole_splitting_mm_per_s": 0.67, "Vzz_1e21_V_per_m2": -7.19, "asymmetry": 0.87, "Vzz_axis": "towards a neighbouring Se"}}}, "ground_state": {"method": "r²SCAN", "program": "dft", "energy_above_hull_meV_per_atom": 74, "magnetic_order": "none"}, "notes_on_the_results": {"notes": ["By Löwdin's projections, Sn's valence shell holds 1.47 s and 1.98 p electrons, of which the p orbital along the axis of Vzz holds 0.68 electrons, and the two across it 0.65 each on average. These counts move charge from anions to cations, so they compare only between sites with like neighbours, and to about 0.03 electron. In our tests an imbalance of under 0.2 electron followed the gradient poorly. In a few test crystals an s electron was worth about +3.6 mm/s of shift, and a p electron −0.4."]}, "run_times": {"this_property": ["r²SCAN single point with electric field gradients, 2 runs (11 atoms): 14 s (392 k-points) and 37 s (900 k-points) on 16 vCPUs.", "r²SCAN single point (11 atoms, 392 k-points): 21 s on 16 vCPUs (AMD EPYC).", "Together these used 19 vCPU-minutes."]}}